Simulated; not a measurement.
{"formula": "Be5Te3Se2", "space_group": "I-4m2", "property": "point defect", "of": {"defect": "Se vacancy"}, "method": {"name": "HSE06 supercell at one k-point, with the atoms held where r²SCAN left them after a search in PBEsol, and corrected for its size", "program": "VASP 6.6.1, with our DFT code for the band gap and the permittivities, and pydefect 0.10.1 for the correction", "known_error": "Seven anion vacancies' levels were 0.5 eV from measured ones on average."}, "notes": ["Charges from +2 to 0 were calculated, in a supercell of 90 atoms whose images lie 11.6 Å apart. There, at one mean-value k-point, away from Γ, VASP relaxed seven defect structures with PBEsol, and then, with r²SCAN, the best at each charge that the defect held. A relaxation stops, often at its first step in the second functional, once it is predicted to gain under 4 meV more in the first or 8 meV in the second, and that gain is counted. One that runs out of steps may have up to 50 meV left. The size correction (after Kumagai and Oba) uses a static permittivity of 8.0 to 8.2 by axis.", "The remaining notes are on the crystal's structure and ground state.", "The gap in r²SCAN is typically 20 to 30% too narrow, by our tests.", "With spin–orbit coupling a gap in r²SCAN is usually too narrow, so it needn't be nearer the real one than the gap without."], "caution": "Some of these results are doubtful; see the notes after them.", "structure": {"cell": {"a": 3.871, "c": 27.197}, "sites": [["Be", "2a", 0, 0, 0], ["Be", "4e", 0, 0, 0.1968], ["Be", "4e", 0, 0, 0.4098], ["Te", "2c", 0, 0.5, 0.25], ["Te", "4f", 0, 0.5, 0.6437], ["Se", "4f", 0, 0.5, 0.0451]], "relaxed_in": "r²SCAN", "starting_structure": "a calculated one, made by putting other elements into a structure from the Materials Project or the Crystallography Open Database and relaxing it with the learned potential PET-OMat"}, "values": {"host_band_gap_eV": 2.66, "stable_charges": null, "transition_levels": [{"charges": "+2/+1", "above_valence_band_eV": 1.38, "below_conduction_band_eV": 1.28}, {"charges": "+1/0", "above_valence_band_eV": 1.49, "below_conduction_band_eV": 1.16}]}, "ground_state": {"method": "r²SCAN", "program": "our DFT code", "energy_above_hull_meV_per_atom": 34, "magnetic_order": "none"}, "notes_on_the_results": {"notes": ["VASP then ran HSE06 on three of the defect's structures and on the perfect cell, with the atoms held. Those are the states that were stable in r²SCAN or might become so, and the hybrid hasn't tested any other charge. The valence-band top is the perfect cell's highest level, moved by r²SCAN's step from its k-point to the true top, and the gap of 2.7 eV is HSE06's by our DFT code. These values leave out spin–orbit coupling, which narrows the ground state's gap by 0.27 eV.", "The study in r²SCAN has these doubts. A separate search, for the crystal's doping limits, found this defect lower, with a formation energy at the valence-band top of 8.38 eV at a charge of −2. So which charges are stable isn't settled, nor is any level or energy that this undercuts. With the Fermi level at the conduction-band bottom, Te on Se's site and a distant vacancy of Te together cost 0.5 eV less, so there this vacancy may turn into such a pair. The hybrid ran only on its structures, so a level beside a charge of −2 isn't settled here either.", "As the Fermi level rises through the gap, the defect's charge seems to go from +2 to +1, then 0. (+2/+1) lies 1.38 eV above the valence-band top and 1.28 eV below the conduction-band bottom. (+1/0) lies 1.49 eV above the valence-band top and 1.16 eV below the conduction-band bottom. No negative state was found to be stable in the gap.", "Counting from the valence-band top, the study from r²SCAN's energies, in the same gap, has (+2/+1) at 1.28 eV; (+1/0) at 1.46 eV.", "At a charge of +2, its 4 nearest Be (at first 2.29 Å away) move about 0.6 Å outwards. At a charge of +1, with one unpaired electron and 70% of the atoms' spin on four Be, its 4 nearest Be (at first 2.29 Å away) move about 0.35 Å outwards. At a charge of 0, its 4 nearest Be (at first 2.29 Å away) move about 0.05 Å inwards.", "No run was made at a negative charge, since the search stops where PBEsol shows no level of the defect's own for more electrons, so such a state isn't ruled out.", "The charge +1 is stable by only 0.06 eV, which is within this method's error, so it may not be stable at all. HSE06 often makes so wide a gap too narrow, by a few tenths of an eV or, in the widest, by over 2 eV, so levels may lie further from one edge or both than is given, and one just inside the true gap may be missed."]}, "run_times": {"this_property": ["Our DFT code, r²SCAN single point (10 atoms, 49 k-points): 9 s on 4 vCPUs (AMD EPYC).", "Our DFT code, HSE06 single point with band energies (10 atoms, 49 k-points, bands at 3 k-points): 67 s on 16 vCPUs (AMD EPYC).", "Our DFT code, r²SCAN single point with band energies (10 atoms, 144 k-points, bands at 4 k-points): 11 s on 4 vCPUs (AMD EPYC).", "Our DFT code, r²SCAN DFPT Γ-point phonons, permittivity and Born charges with their ground state (10 atoms, 81 k-points, further k-points of its own for the field's response): 34 s on 16 vCPUs (AMD EPYC).", "pydefect, finite-size charge corrections, 8 runs: 2 to 3 s each on 4 vCPUs (AMD EPYC), summing to 18 s.", "Its runs, timed or not, include those on the perfect crystal, and the semilocal search for the defect's structures."]}}